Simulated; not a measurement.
{"formula": "BaCrO4", "space_group": "P2_1/c", "property": "electronic permittivity and Born charges", "method": {"name": "HSE06 perturbation theory, with the ions held, on the structure from r²SCAN", "program": "dft", "known_error": "In our tests of HSE06 on 19 crystals without moments, the electronic permittivity was typically 2% from the measured one, and at worst 35% too low."}, "notes": ["The indices and the reflectance, at normal incidence, hold well below the gap and above the vibrations, and the polarisability is by Clausius and Mossotti's relation. A single permittivity is a mean over directions, and the single index and the reflectance follow from the mean electronic permittivity. The principal indices are listed lowest first, and the birefringence is their spread.", "Tensors have x along a and y in the plane of a and b, and a Born tensor is that of the atom at its site's listed position, with a row for each direction of the field. An element's sites are numbered in the structure's order.", "The structure's stability wasn't tested in HSE06.", "The remaining notes are on the crystal's structure and ground state.", "In a chromate or an alkali metal's vanadate, the gap in r²SCAN can be too wide, as four were by 15 to 23% in our tests."], "structure": {"cell": {"a": 7.006, "b": 7.715, "c": 9.024, "beta": 127.08}, "sites": [["Ba", "4e", 0.1723, 0.1623, 0.2752], ["Cr", "4e", 0.3039, 0.6704, 0.1935], ["O", "4e", 0.1102, 0.669, 0.6216], ["O", "4e", 0.2112, 0.5128, 0.2573], ["O", "4e", 0.3131, 0.6122, 0.0233], ["O", "4e", 0.4251, 0.2298, 0.1353]], "relaxed_in": "r²SCAN", "starting_structure": "a guess, made by putting other elements into another crystal's structure, and relaxing or resizing it with learned potentials"}, "values": {"electronic_permittivity": 3.22, "refractive_index": 1.79, "principal_refractive_indices": [1.767, 1.768, 1.846], "birefringence": 0.078, "reflectance_below_the_gap": 0.081, "electronic_polarisability_Å3_per_formula_unit": 9.87, "electronic_permittivity_tensor": [[3.41, 0, 0.01], [0, 3.13, 0], [0.01, 0, 3.12]], "born_charges_e": [{"site": "Ba", "mean": 2.98, "tensor": [[3.19, 0.41, 0], [0.02, 2.88, -0.1], [-0.05, -0.3, 2.87]]}, {"site": "Cr", "mean": 3.24, "tensor": [[3.6, -0.13, 0.01], [0, 3.07, 0.05], [0.06, 0.02, 3.06]]}, {"site": "O1", "mean": -1.66, "tensor": [[-1.67, -1.07, -0.4], [-1.0, -2.1, -0.46], [-0.35, -0.39, -1.22]]}, {"site": "O2", "mean": -1.54, "tensor": [[-1.76, -0.91, 0.36], [-1.0, -2.16, 0.42], [0.3, 0.48, -0.7]]}, {"site": "O3", "mean": -1.5, "tensor": [[-1.66, 0.51, 1.0], [0.39, -0.93, -0.6], [0.92, -0.5, -1.9]]}, {"site": "O4", "mean": -1.52, "tensor": [[-1.71, 0.34, -0.98], [0.41, -0.76, 0.62], [-0.88, 0.58, -2.1]]}]}, "measured": ["Measured on BaCrO4 (hashemite, Pnma): refractive index 1.96 (at 589 nm, orthorhombic)."], "ground_state": {"method": "r²SCAN", "program": "dft", "energy_above_hull_meV_per_atom": 0, "magnetic_order": "none"}, "run_times": {"this_property": ["HSE06 single point (24 atoms, 8 k-points): 22 s on 16 vCPUs (Intel Xeon).", "HSE06 DFPT permittivity and Born charges with their ground state (24 atoms, 8 k-points, further k-points of its own for the field's response): 1.9 min on 16 vCPUs (Intel Xeon).", "Together these used 36 vCPU-minutes."]}}